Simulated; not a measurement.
{"formula": "Zr2MnRh", "space_group": "P4/mmm", "property": "magnetic ground state among collinear orders", "method": {"name": "r²SCAN", "program": "dft", "known_error": "On metals of V to Ni other than oxides and halides in our tests, it told rightly whether a magnet has a net moment or is an antiferromagnet in 82 of 96, made strong magnets' net moments 14% too large on average, and gave moments to 13 of 22 that have no magnetic order. Its competing phases and elements may have used any of our builds. Put on one zero, their energies agreed within 0.13 meV per atom in nine of ten, but about one magnetic run in fifty ended in another state."}, "notes": ["The moments are spins alone, and a site's is that within a sphere whose radius is about 0.4 of its atom's shortest bond.", "Moments that are too large can reverse the polarisation's sign, as they do in iron.", "In our tests r²SCAN made most magnetic metals' net moments too large, a few by over half. A weak moment can be several times too large, and even a large one may not be real."], "caution": "Some of these results are doubtful; see the notes after them.", "structure": {"cell": {"a": 4.703, "c": 3.225}, "sites": [["Zr", "2e", 0, 0.5, 0.5], ["Mn", "1a", 0, 0, 0], ["Rh", "1c", 0.5, 0.5, 0]], "relaxed_in": "r²SCAN", "starting_structure": "a calculated one from the Alexandria database"}, "values": {"magnetic_order": "ferromagnetic", "kind_of_order_is_decided_in_this_method": false, "net_moment_μB_per_formula_unit": 2.08, "magnetisation_T": 0.34, "site_moments_μB": {"Zr": -0.41, "Mn": 3.18, "Rh": 0.31}, "spin_polarisation_at_fermi_level_percent": -23, "list_of_orders": [{"order": "parallel spins", "energy_meV_per_magnetic_atom": 0}, {"order": "spins opposed in none of the Mn–Mn pairs at 3.22 Å and all at 4.70 Å", "energy_meV_per_magnetic_atom": 10.4}, {"order": "spins opposed in none of the Mn–Mn pairs at 3.22 Å and 1/4 at 4.70 Å", "energy_meV_per_magnetic_atom": 50}, {"order": "spins opposed in half of the Mn–Mn pairs at 3.22 Å and none at 4.70 Å", "energy_meV_per_magnetic_atom": 81}, {"order": "spins opposed in all of the Mn–Mn pairs at 3.22 Å and none at 4.70 Å", "energy_meV_per_magnetic_atom": 161}]}, "ground_state": {"method": "r²SCAN", "program": "dft", "energy_above_hull_meV_per_atom": 108}, "notes_on_the_results": {"notes": ["By their coarse meshes of k-points, the list's energies can be several meV off.", "The polarisation is averaged over about 0.1 eV, and is negative since it favours the minority spin.", "The magnetic order is undecided, since the lowest states are too close to rank with confidence. One of them has opposed spins and no net moment, and the values are for another. The opposed moments on Zr are too small to count in the order's name, and over 0.5 μB they would make it ferrimagnetic.", "This is the lowest state found from 11 collinear starts. The list's distances and energies, per Mn, are from rougher runs with fewer k-points, on the structure relaxed from parallel spins. With the two compared states relaxed and with the full k-points, the best other state lies 1.6 meV per Mn higher. The list leaves out further states, from +118 up."]}}